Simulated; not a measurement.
{"material": "amorphous Al₁O₁.₀₉N₀.₂₇ on Si", "family": "amorphous insulators on silicon, germanium and other cubic channels", "design": {"channel": "Si", "host": "Al", "guest": null, "share": 0.1, "nitrogen": 0.2}, "what": "one periodic stack of amorphous Al₁O₁.₀₉N₀.₂₇ and Si(001), with two interfaces", "formula": "Al59N19O76Si88", "method": "A stack is periodic, with two abrupt interfaces on Si(001), and has no native oxide, interlayer, hydrogen or fixed charge. The insulator has just enough extra anions to take the electrons of the faces' cut bonds. The insulator was melted and quenched between the faces by the learned potential PET-MAD, with every mass set to 25 u, under restraints that keep the channel whole, its back bonds free of anions, the anions apart and the film unpolarised. Then r²SCAN relaxed it for up to about eight steps at one k-point, with the channel's inner planes held, and lined up the two sides by the potentials at their atoms. The insulator's edges are medians over 6 cells of the glass alone, which PET-MAD quenched and r²SCAN relaxed. They are from PBE0 with 1/ε∞ of exact exchange, in one snapshot of PET-MAD's zero-point and 300 K vibrations. The channel's edges are HSE06's at r²SCAN's lattice, with the valence edge raised as spin–orbit coupling raises r²SCAN's. The code is our DFT code, but for the channel's lattice and spin–orbit shift and the glass's ε∞, which are VASP's.", "check_against_measurements": {"summary": "This method failed its check, against internal photoemission from one group on 12 channels and photoemission from seven groups on silicon. Between channels, a change in the insulator's conduction edge over the channel's valence edge was 0.68 eV off (root mean square), where 0.5 was allowed and predicting no change gives 0.70. A change of insulator was 0.69 eV off for electrons, against 0.64, and 0.87 for holes, against 0.92. Without silica, both were about twice as far off as predicting no change. Against internal photoemission, the conduction edges of insulators other than silica lay 0.5 eV too low on silicon, on average, and 0.5 eV too high on germanium. Barriers for holes were 0.7 eV too high on average, and Al₂O₃'s and HfO₂'s on silicon 0.9 to 2.3 eV too high. Nine of the alloy channels weren't compared, SiGe among them. The channel's gap, which the barrier for electrons subtracts, is unchecked, as are the density, the permittivity and the bonds.", "properties": {}}, "caveats": ["The potential feels no long-range field, and it sets where the ions near the interface end up, and so the interface's dipole. Melting eight pairs again in r²SCAN moved their mean barriers by up to 0.7 eV, and the standard errors leave that out.", "A stack has a gap if r²SCAN gives it over 0.3 eV at its one k-point. The others are averaged in, and the mean is unsound if they are the majority.", "By our own rule, a cell is partly crystallised if its cations' strongest Bragg peak is over half a perfect crystal's. Glassy ones have 0.15 to 0.4 of it, and some lie between.", "The hybrid's gaps of these glasses can miss those of real films by about 2 eV either way. Silica's is 9.9 eV against a measured 8.9 (Afanas'ev and Stesmans, 2000)."], "why_null": "On silicon, melts by this potential put the conduction edges of Al₂O₃, AlN and ZrO₂ 0.9 to 1.7 eV below those from internal photoemission, so such melts' barriers are left null where the cations are mostly Al or mostly Zr.", "against_photoemission": "This very pair wasn't compared. In the check's Al₂O₃ on Si, the insulator's conduction edge over the channel's valence edge is 1.37 eV below the median of 4 series of measurements (whose values span 0.6 eV), and the barrier for holes is 1.87 eV above the median of 6 series of measurements (whose values span 1.0 eV). Nitrogen moves the valence edge, and this design may miss by another amount.", "this_stack": {"electron_barrier_ev": null, "hole_barrier_ev": null, "r2scan_gap_at_one_k_point_ev": 0.14}, "mean_of_all_stacks": {"electron_barrier_ev": null, "hole_barrier_ev": null, "percent_with_a_gap": 70.0}, "partly_crystallised": false, "strongest_bragg_peak_of_the_cations": 0.23, "mean_atom_of_the_channel_faces": {"bonds_to_insulator_anions": 1.875, "bonds_to_insulator_cations": 0.25, "bonds_along_the_face": 0.0, "share_with_under_four_bonds": 0.062}, "largest_force_left_ev_angstrom": 0.069, "quench_ps": 14.4, "structure_from_learned_potential": {"lattice_angstrom": [[10.88, 0.0, 0.0], [0.0, 10.88, 0.0], [0.0, 0.0, 31.061]], "sites_fractional": [["Si", 0.9665, 0.9848, 0.4399], ["Si", 0.2813, 0.2687, 0.4361], ["Si", 0.0372, 0.5177, 0.4436], ["Si", 0.2283, 0.7432, 0.4359], ["Si", 0.5354, 0.0217, 0.4306], ["Si", 0.719, 0.2174, 0.4413], ["Si", 0.4838, 0.4809, 0.4395], ["Si", 0.7815, 0.7612, 0.4321], ["Si", 0.1295, 0.3731, 0.3961], ["Si", 0.3822, 0.1241, 0.3928], ["Si", 0.1191, 0.8852, 0.3953], ["Si", 0.3769, 0.6289, 0.3965], ["Si", 0.6242, 0.3696, 0.3962], ["Si", 0.8654, 0.1245, 0.3947], ["Si", 0.6313, 0.8682, 0.3923], ["Si", 0.8902, 0.6149, 0.3942], ["Si", 0.9981, 0.2505, 0.3525], ["Si", 0.2505, 0.0006, 0.3509], ["Si", 0.0039, 0.7508, 0.3503], ["Si", 0.2513, 0.5019, 0.3514], ["Si", 0.5034, 0.2524, 0.3492], ["Si", 0.7497, 0.0012, 0.3489], ["Si", 0.4984, 0.7489, 0.3505], ["Si", 0.7519, 0.4967, 0.3523], ["Si", 0.125, 0.125, 0.3065], ["Si", 0.375, 0.375, 0.3065], ["Si", 0.125, 0.625, 0.3065], ["Si", 0.375, 0.875, 0.3065], ["Si", 0.625, 0.125, 0.3065], ["Si", 0.875, 0.375, 0.3065], ["Si", 0.625, 0.625, 0.3065], ["Si", 0.875, 0.875, 0.3065], ["Si", 0.0, 0.0, 0.2627], ["Si", 0.25, 0.25, 0.2627], ["Si", 0.0, 0.5, 0.2627], ["Si", 0.25, 0.75, 0.2627], ["Si", 0.5, 0.0, 0.2627], ["Si", 0.75, 0.25, 0.2627], ["Si", 0.5, 0.5, 0.2627], ["Si", 0.75, 0.75, 0.2627], ["Si", 0.125, 0.375, 0.2189], ["Si", 0.375, 0.125, 0.2189], ["Si", 0.125, 0.875, 0.2189], ["Si", 0.375, 0.625, 0.2189], ["Si", 0.625, 0.375, 0.2189], ["Si", 0.875, 0.125, 0.2189], ["Si", 0.625, 0.875, 0.2189], ["Si", 0.875, 0.625, 0.2189], ["Si", 0.0, 0.25, 0.1751], ["Si", 0.25, 0.0, 0.1751], ["Si", 0.0, 0.75, 0.1751], ["Si", 0.25, 0.5, 0.1751], ["Si", 0.5, 0.25, 0.1751], ["Si", 0.75, 0.0, 0.1751], ["Si", 0.5, 0.75, 0.1751], ["Si", 0.75, 0.5, 0.1751], ["Si", 0.125, 0.125, 0.1313], ["Si", 0.375, 0.375, 0.1313], ["Si", 0.125, 0.625, 0.1313], ["Si", 0.375, 0.875, 0.1313], ["Si", 0.625, 0.125, 0.1313], ["Si", 0.875, 0.375, 0.1313], ["Si", 0.625, 0.625, 0.1313], ["Si", 0.875, 0.875, 0.1313], ["Si", 0.9937, 0.0061, 0.0869], ["Si", 0.2516, 0.2517, 0.0866], ["Si", 0.9978, 0.5036, 0.0863], ["Si", 0.2457, 0.7579, 0.0844], ["Si", 0.4934, 0.0018, 0.0836], ["Si", 0.7477, 0.2512, 0.0882], ["Si", 0.4886, 0.5107, 0.0885], ["Si", 0.7465, 0.7541, 0.0874], ["Si", 0.1285, 0.3811, 0.0435], ["Si", 0.3652, 0.1283, 0.0375], ["Si", 0.1183, 0.8896, 0.0412], ["Si", 0.3729, 0.6355, 0.0397], ["Si", 0.6149, 0.3798, 0.0499], ["Si", 0.8641, 0.1263, 0.0421], ["Si", 0.6237, 0.8744, 0.041], ["Si", 0.8799, 0.6406, 0.0433], ["Si", 0.0053, 0.2483, 0.003], ["Si", 0.2001, 0.039, 0.9898], ["Si", 0.9777, 0.7893, 0.9944], ["Si", 0.2667, 0.4893, 0.9961], ["Si", 0.4855, 0.2788, 0.9995], ["Si", 0.7613, 0.9748, 0.9935], ["Si", 0.5189, 0.7391, 0.9917], ["Si", 0.724, 0.5258, 0.0108], ["Al", 0.7521, 0.7322, 0.7417], ["N", 0.2401, 0.3157, 0.5659], ["Al", 0.4195, 0.9595, 0.7414], ["Al", 0.6549, 0.5996, 0.5092], ["O", 0.6339, 0.1934, 0.8716], ["Al", 0.8384, 0.1661, 0.7794], ["O", 0.9826, 0.0471, 0.8779], ["N", 0.9537, 0.0102, 0.5835], ["Al", 0.6735, 0.1679, 0.9285], ["Al", 0.4228, 0.6718, 0.9019], ["O", 0.8724, 0.8702, 0.4492], ["Al", 0.9793, 0.1368, 0.9225], ["O", 0.7038, 0.5173, 0.6162], ["Al", 0.8142, 0.4608, 0.7883], ["Al", 0.3186, 0.5796, 0.6665], ["O", 0.647, 0.9227, 0.8556], ["O", 0.9974, 0.0482, 0.4848], ["O", 0.4445, 0.58, 0.5869], ["Al", 0.8978, 0.365, 0.9417], ["O", 0.4554, 0.3615, 0.7346], ["O", 0.7728, 0.4989, 0.5319], ["O", 0.7292, 0.6572, 0.8965], ["O", 0.182, 0.9595, 0.6428], ["O", 0.0859, 0.8095, 0.5343], ["O", 0.2449, 0.2063, 0.4807], ["Al", 0.4662, 0.7405, 0.5777], ["Al", 0.8485, 0.5549, 0.8816], ["O", 0.3454, 0.7374, 0.6584], ["O", 0.5339, 0.5191, 0.4862], ["Al", 0.5694, 0.5099, 0.7222], ["O", 0.194, 0.6494, 0.8004], ["O", 0.5962, 0.719, 0.5423], ["O", 0.7552, 0.8964, 0.7354], ["O", 0.7469, 0.4239, 0.891], ["Al", 0.6109, 0.0838, 0.5264], ["O", 0.4912, 0.5167, 0.9122], ["O", 0.7956, 0.1598, 0.7219], ["N", 0.131, 0.635, 0.4579], ["Al", 0.0615, 0.5473, 0.8191], ["O", 0.4434, 0.1268, 0.7276], ["Al", 0.677, 0.9156, 0.7898], ["Al", 0.5176, 0.7524, 0.673], ["O", 0.3152, 0.3054, 0.8914], ["N", 0.9778, 0.467, 0.5901], ["O", 0.452, 0.1375, 0.5431], ["O", 0.4464, 0.1931, 0.819], ["O", 0.3164, 0.2916, 0.6723], ["Al", 0.8207, 0.0051, 0.6986], ["Al", 0.0937, 0.6017, 0.9251], ["Al", 0.1686, 0.6791, 0.5136], ["N", 0.0807, 0.1316, 0.9733], ["Al", 0.0231, 0.0995, 0.5368], ["O", 0.2453, 0.9851, 0.7336], ["Al", 0.4703, 0.2254, 0.6826], ["O", 0.4286, 0.0307, 0.8803], ["Al", 0.0407, 0.0607, 0.634], ["O", 0.2708, 0.9815, 0.9486], ["Al", 0.5516, 0.4848, 0.62], ["Al", 0.2944, 0.389, 0.7197], ["Al", 0.9807, 0.8246, 0.5795], ["N", 0.2491, 0.5522, 0.7202], ["Al", 0.177, 0.7664, 0.8482], ["O", 0.3545, 0.7993, 0.7618], ["O", 0.0051, 0.1671, 0.7904], ["O", 0.1213, 0.3981, 0.8311], ["O", 0.0283, 0.2918, 0.9072], ["Al", 0.3753, 0.9075, 0.9159], ["O", 0.0167, 0.5644, 0.6759], ["N", 0.4728, 0.7851, 0.9423], ["O", 0.8334, 0.2091, 0.6265], ["N", 0.3241, 0.823, 0.5702], ["N", 0.2388, 0.5286, 0.941], ["Al", 0.691, 0.3323, 0.848], ["O", 0.4697, 0.3601, 0.5967], ["Al", 0.1545, 0.3018, 0.8749], ["Al", 0.2926, 0.1832, 0.5335], ["Al", 0.5661, 0.0592, 0.8395], ["O", 0.0967, 0.7372, 0.6147], ["O", 0.6246, 0.6767, 0.7088], ["O", 0.6708, 0.1831, 0.5678], ["O", 0.194, 0.1592, 0.8482], ["O", 0.8028, 0.3045, 0.8068], ["O", 0.0846, 0.646, 0.8693], ["N", 0.8439, 0.732, 0.5803], ["Al", 0.8701, 0.3739, 0.5143], ["Al", 0.2184, 0.3172, 0.6268], ["O", 0.5206, 0.9718, 0.7876], ["O", 0.6729, 0.03, 0.9561], ["O", 0.9542, 0.5148, 0.9217], ["N", 0.3759, 0.3797, 0.9843], ["O", 0.692, 0.9653, 0.5569], ["O", 0.8298, 0.2113, 0.9323], ["Al", 0.0751, 0.6276, 0.7244], ["Al", 0.1237, 0.936, 0.6974], ["Al", 0.785, 0.074, 0.5962], ["O", 0.3774, 0.3782, 0.4481], ["Al", 0.5228, 0.2113, 0.5902], ["O", 0.6525, 0.4698, 0.8172], ["N", 0.997, 0.4579, 0.7601], ["O", 0.8929, 0.6595, 0.7321], ["Al", 0.3499, 0.1633, 0.8637], ["O", 0.2035, 0.5422, 0.5407], ["O", 0.7876, 0.2879, 0.4793], ["Al", 0.4008, 0.2328, 0.7677], ["O", 0.9824, 0.2648, 0.54], ["O", 0.4813, 0.5354, 0.671], ["Al", 0.6517, 0.53, 0.9277], ["N", 0.5689, 0.8157, 0.6196], ["O", 0.3031, 0.779, 0.884], ["O", 0.2405, 0.2905, 0.761], ["N", 0.9792, 0.0046, 0.6846], ["N", 0.8692, 0.8807, 0.9759], ["Al", 0.0731, 0.0518, 0.833], ["O", 0.7227, 0.6842, 0.4696], ["O", 0.5597, 0.2561, 0.9542], ["O", 0.8769, 0.3748, 0.6756], ["N", 0.1361, 0.9023, 0.8187], ["O", 0.8958, 0.5511, 0.8286], ["O", 0.5148, 0.6844, 0.8541], ["Al", 0.6599, 0.768, 0.8601], ["O", 0.6095, 0.3046, 0.6711], ["Al", 0.2425, 0.8195, 0.6213], ["O", 0.7336, 0.4748, 0.7364], ["O", 0.1179, 0.7876, 0.7251], ["O", 0.0037, 0.4522, 0.4921], ["O", 0.6217, 0.6175, 0.9815], ["Al", 0.3661, 0.4187, 0.9279], ["O", 0.5013, 0.9065, 0.6947], ["Al", 0.8912, 0.5022, 0.7099], ["O", 0.7366, 0.0637, 0.8015], ["Al", 0.3231, 0.4716, 0.5762], ["Al", 0.5649, 0.9704, 0.6467], ["Al", 0.0774, 0.5735, 0.624], ["O", 0.4754, 0.5765, 0.7673], ["O", 0.7598, 0.4538, 0.9658], ["O", 0.0616, 0.7215, 0.959], ["Al", 0.326, 0.6408, 0.7637], ["N", 0.6927, 0.738, 0.7987], ["N", 0.2288, 0.4922, 0.6278], ["Al", 0.8255, 0.5639, 0.5835], ["Al", 0.2287, 0.8987, 0.5318], ["Al", 0.2031, 0.8613, 0.7685], ["O", 0.0799, 0.2295, 0.6327], ["Al", 0.7622, 0.2599, 0.6773], ["Al", 0.579, 0.6124, 0.8084], ["N", 0.6226, 0.1058, 0.4663], ["O", 0.2701, 0.8025, 0.4844], ["Al", 0.084, 0.3152, 0.7813], ["O", 0.724, 0.0123, 0.6492], ["Al", 0.9455, 0.3277, 0.6257], ["Al", 0.0942, 0.4042, 0.5455], ["O", 0.189, 0.0553, 0.5419], ["O", 0.4906, 0.1162, 0.636], ["Al", 0.696, 0.8081, 0.577]]}, "structure_after_r2scan": {"lattice_angstrom": [[10.88, 0.0, 0.0], [0.0, 10.88, 0.0], [0.0, 0.0, 31.061]], "sites_fractional": [["Si", 0.9706, 0.9817, 0.4398], ["Si", 0.2863, 0.2668, 0.4366], ["Si", 0.0392, 0.5122, 0.4435], ["Si", 0.2299, 0.7381, 0.4362], ["Si", 0.5448, 0.0226, 0.4277], ["Si", 0.7229, 0.2163, 0.4418], ["Si", 0.4861, 0.4789, 0.4394], ["Si", 0.7878, 0.7571, 0.4334], ["Si", 0.132, 0.3681, 0.3966], ["Si", 0.3854, 0.1232, 0.3922], ["Si", 0.1226, 0.8826, 0.3959], ["Si", 0.3785, 0.6262, 0.3967], ["Si", 0.6264, 0.368, 0.3968], ["Si", 0.8693, 0.1232, 0.3956], ["Si", 0.6332, 0.8584, 0.3933], ["Si", 0.8929, 0.6113, 0.3946], ["Si", 0.9987, 0.2496, 0.3521], ["Si", 0.2508, 0.9999, 0.3507], ["Si", 0.0044, 0.7501, 0.3505], ["Si", 0.2509, 0.5005, 0.3516], ["Si", 0.5057, 0.2538, 0.3488], ["Si", 0.7483, 0.0016, 0.3501], ["Si", 0.4974, 0.7471, 0.35], ["Si", 0.7524, 0.4969, 0.3522], ["Si", 0.125, 0.125, 0.3065], ["Si", 0.375, 0.375, 0.3065], ["Si", 0.125, 0.625, 0.3065], ["Si", 0.375, 0.875, 0.3065], ["Si", 0.625, 0.125, 0.3065], ["Si", 0.875, 0.375, 0.3065], ["Si", 0.625, 0.625, 0.3065], ["Si", 0.875, 0.875, 0.3065], ["Si", 0.0, 0.0, 0.2627], ["Si", 0.25, 0.25, 0.2627], ["Si", 0.0, 0.5, 0.2627], ["Si", 0.25, 0.75, 0.2627], ["Si", 0.5, 0.0, 0.2627], ["Si", 0.75, 0.25, 0.2627], ["Si", 0.5, 0.5, 0.2627], ["Si", 0.75, 0.75, 0.2627], ["Si", 0.125, 0.375, 0.2189], ["Si", 0.375, 0.125, 0.2189], ["Si", 0.125, 0.875, 0.2189], ["Si", 0.375, 0.625, 0.2189], ["Si", 0.625, 0.375, 0.2189], ["Si", 0.875, 0.125, 0.2189], ["Si", 0.625, 0.875, 0.2189], ["Si", 0.875, 0.625, 0.2189], ["Si", 0.0, 0.25, 0.1751], ["Si", 0.25, 0.0, 0.1751], ["Si", 0.0, 0.75, 0.1751], ["Si", 0.25, 0.5, 0.1751], ["Si", 0.5, 0.25, 0.1751], ["Si", 0.75, 0.0, 0.1751], ["Si", 0.5, 0.75, 0.1751], ["Si", 0.75, 0.5, 0.1751], ["Si", 0.125, 0.125, 0.1313], ["Si", 0.375, 0.375, 0.1313], ["Si", 0.125, 0.625, 0.1313], ["Si", 0.375, 0.875, 0.1313], ["Si", 0.625, 0.125, 0.1313], ["Si", 0.875, 0.375, 0.1313], ["Si", 0.625, 0.625, 0.1313], ["Si", 0.875, 0.875, 0.1313], ["Si", 0.9944, 0.0053, 0.0866], ["Si", 0.253, 0.25, 0.0869], ["Si", 0.0008, 0.5006, 0.0867], ["Si", 0.2486, 0.7554, 0.0851], ["Si", 0.4945, 0.9998, 0.0842], ["Si", 0.7487, 0.2498, 0.0887], ["Si", 0.4898, 0.5088, 0.0888], ["Si", 0.7492, 0.7526, 0.0878], ["Si", 0.1279, 0.3753, 0.0437], ["Si", 0.3658, 0.1236, 0.0382], ["Si", 0.122, 0.8863, 0.0425], ["Si", 0.3731, 0.6313, 0.0397], ["Si", 0.6155, 0.3759, 0.0507], ["Si", 0.8627, 0.1241, 0.0425], ["Si", 0.6225, 0.87, 0.0422], ["Si", 0.8811, 0.6358, 0.0442], ["Si", 0.0059, 0.2449, 0.0028], ["Si", 0.203, 0.0329, 0.9905], ["Si", 0.9821, 0.7811, 0.9964], ["Si", 0.2696, 0.4823, 0.9973], ["Si", 0.4885, 0.2727, 0.0007], ["Si", 0.7616, 0.9726, 0.996], ["Si", 0.5212, 0.7322, 0.9931], ["Si", 0.7261, 0.5202, 0.0118], ["Al", 0.7581, 0.7218, 0.7427], ["N", 0.2444, 0.3095, 0.5666], ["Al", 0.4248, 0.9512, 0.7419], ["Al", 0.6615, 0.5953, 0.5097], ["O", 0.6368, 0.1849, 0.8727], ["Al", 0.8415, 0.1557, 0.7806], ["O", 0.9857, 0.0336, 0.8795], ["N", 0.9596, 0.0037, 0.5844], ["Al", 0.6736, 0.1564, 0.9294], ["Al", 0.4272, 0.6639, 0.903], ["O", 0.8751, 0.8692, 0.4499], ["Al", 0.9792, 0.1264, 0.9231], ["O", 0.7069, 0.5105, 0.6169], ["Al", 0.82, 0.4501, 0.7894], ["Al", 0.3239, 0.5719, 0.6671], ["O", 0.6513, 0.9133, 0.8567], ["O", 0.002, 0.0439, 0.4851], ["O", 0.4475, 0.5738, 0.5874], ["Al", 0.8944, 0.3554, 0.9395], ["O", 0.4583, 0.353, 0.7361], ["O", 0.7775, 0.4933, 0.5329], ["O", 0.7351, 0.6481, 0.8973], ["O", 0.1882, 0.953, 0.6437], ["O", 0.0908, 0.8022, 0.5358], ["O", 0.2508, 0.202, 0.4811], ["Al", 0.4715, 0.7349, 0.5784], ["Al", 0.8566, 0.5479, 0.8823], ["O", 0.3519, 0.7294, 0.6591], ["O", 0.5404, 0.5186, 0.4854], ["Al", 0.5741, 0.4998, 0.7228], ["O", 0.1991, 0.6378, 0.8013], ["O", 0.6016, 0.713, 0.5433], ["O", 0.7624, 0.8867, 0.7367], ["O", 0.7596, 0.4118, 0.8926], ["Al", 0.6179, 0.0784, 0.5266], ["O", 0.4962, 0.5086, 0.9142], ["O", 0.8017, 0.15, 0.7231], ["N", 0.1321, 0.6302, 0.4578], ["Al", 0.0665, 0.5353, 0.8191], ["O", 0.4481, 0.1184, 0.7285], ["Al", 0.6813, 0.9055, 0.7905], ["Al", 0.5244, 0.7452, 0.6738], ["O", 0.3182, 0.2963, 0.8928], ["N", 0.9821, 0.4599, 0.5911], ["O", 0.4577, 0.1307, 0.5434], ["O", 0.4491, 0.1822, 0.8198], ["O", 0.3214, 0.284, 0.673], ["Al", 0.8264, 0.9955, 0.6994], ["Al", 0.0975, 0.5934, 0.9264], ["Al", 0.1689, 0.6718, 0.5133], ["N", 0.0792, 0.1222, 0.9749], ["Al", 0.0287, 0.0928, 0.5371], ["O", 0.2509, 0.9779, 0.7347], ["Al", 0.4749, 0.2169, 0.6835], ["O", 0.4329, 0.0218, 0.8817], ["Al", 0.0457, 0.0546, 0.6349], ["O", 0.2721, 0.9742, 0.9493], ["Al", 0.5546, 0.4789, 0.6201], ["Al", 0.2981, 0.3809, 0.7206], ["Al", 0.9859, 0.8181, 0.5809], ["N", 0.2529, 0.5446, 0.7208], ["Al", 0.1811, 0.7548, 0.8488], ["O", 0.3587, 0.7905, 0.7623], ["O", 0.0082, 0.1548, 0.7921], ["O", 0.126, 0.3864, 0.8319], ["O", 0.0286, 0.2803, 0.9072], ["Al", 0.3777, 0.8986, 0.9169], ["O", 0.0216, 0.557, 0.6768], ["N", 0.475, 0.7775, 0.9436], ["O", 0.8391, 0.201, 0.6276], ["N", 0.3306, 0.8192, 0.5715], ["N", 0.2429, 0.5212, 0.9422], ["Al", 0.6974, 0.3225, 0.8493], ["O", 0.4751, 0.3522, 0.5978], ["Al", 0.1574, 0.2914, 0.8759], ["Al", 0.2976, 0.1769, 0.5338], ["Al", 0.5711, 0.0499, 0.8395], ["O", 0.1034, 0.7302, 0.616], ["O", 0.6298, 0.6678, 0.7095], ["O", 0.6766, 0.1765, 0.5685], ["O", 0.197, 0.1475, 0.8504], ["O", 0.8075, 0.2943, 0.808], ["O", 0.0891, 0.6343, 0.8702], ["N", 0.8494, 0.7252, 0.5826], ["Al", 0.8738, 0.3683, 0.5151], ["Al", 0.2244, 0.3101, 0.6273], ["O", 0.5246, 0.9613, 0.7883], ["O", 0.674, 0.0187, 0.9572], ["O", 0.959, 0.5054, 0.9232], ["N", 0.3793, 0.3736, 0.9861], ["O", 0.699, 0.9591, 0.5574], ["O", 0.8303, 0.1991, 0.9333], ["Al", 0.0795, 0.6233, 0.7246], ["Al", 0.1298, 0.9301, 0.6981], ["Al", 0.7907, 0.0669, 0.5969], ["O", 0.3783, 0.3788, 0.4502], ["Al", 0.5283, 0.204, 0.5905], ["O", 0.6585, 0.4606, 0.8198], ["N", 0.9995, 0.4439, 0.7614], ["O", 0.9004, 0.6495, 0.7339], ["Al", 0.3539, 0.1538, 0.8649], ["O", 0.2051, 0.5357, 0.5409], ["O", 0.7864, 0.2824, 0.4818], ["Al", 0.4041, 0.2238, 0.7685], ["O", 0.9872, 0.2585, 0.5402], ["O", 0.4855, 0.5253, 0.6717], ["Al", 0.6568, 0.5232, 0.9285], ["N", 0.5755, 0.8081, 0.6205], ["O", 0.3069, 0.7694, 0.8849], ["O", 0.2432, 0.2805, 0.7616], ["N", 0.9849, 0.9971, 0.6853], ["N", 0.8768, 0.8818, 0.9818], ["Al", 0.0768, 0.0396, 0.8346], ["O", 0.7362, 0.6833, 0.4729], ["O", 0.5629, 0.2463, 0.9559], ["O", 0.8813, 0.3665, 0.6766], ["N", 0.1394, 0.8908, 0.8195], ["O", 0.9017, 0.5409, 0.8293], ["O", 0.5202, 0.6738, 0.8554], ["Al", 0.6648, 0.7587, 0.8604], ["O", 0.6152, 0.2946, 0.674], ["Al", 0.2493, 0.8131, 0.6223], ["O", 0.7379, 0.467, 0.7382], ["O", 0.123, 0.7816, 0.7257], ["O", 0.0056, 0.4464, 0.492], ["O", 0.6257, 0.613, 0.9828], ["Al", 0.3701, 0.4102, 0.9292], ["O", 0.5071, 0.8988, 0.6954], ["Al", 0.8981, 0.4918, 0.7115], ["O", 0.7366, 0.0559, 0.8026], ["Al", 0.3257, 0.466, 0.5763], ["Al", 0.5706, 0.9627, 0.6474], ["Al", 0.0823, 0.5665, 0.6248], ["O", 0.4805, 0.5669, 0.7684], ["O", 0.7617, 0.4466, 0.967], ["O", 0.0618, 0.7147, 0.9598], ["Al", 0.3312, 0.6322, 0.7643], ["N", 0.6975, 0.7287, 0.7997], ["N", 0.2334, 0.4847, 0.6283], ["Al", 0.8296, 0.557, 0.5847], ["Al", 0.2339, 0.8907, 0.5326], ["Al", 0.2085, 0.8539, 0.7693], ["O", 0.0851, 0.2234, 0.6337], ["Al", 0.7677, 0.2504, 0.6786], ["Al", 0.5844, 0.6021, 0.8094], ["N", 0.6272, 0.1002, 0.466], ["O", 0.2724, 0.7954, 0.485], ["Al", 0.0872, 0.3028, 0.7822], ["O", 0.7297, 0.0043, 0.65], ["Al", 0.9496, 0.3208, 0.6266], ["Al", 0.0979, 0.3964, 0.546], ["O", 0.1945, 0.0481, 0.5419], ["O", 0.4967, 0.1087, 0.6365], ["Al", 0.702, 0.8018, 0.5778]]}, "definitions": "The barrier for holes is the channel's valence edge less the insulator's, and that for electrons is the insulator's conduction edge less the channel's. By our own rule, the glass's valence edge passes over one filled level for every 20 anions, which in oxides usually puts it 0.2 to 0.7 eV under the highest, and with nitrogen can put it further. Its conduction edge passes over up to as many empty levels that are spread over fewer than ten atoms.", "run_times": ["r²SCAN and HSE06 on the channel's crystal in our DFT code (8 atoms): 26 s on 16 vCPUs (Intel Xeon).", "melt, quench and vibrations of the glass with PET-MAD, 6 runs (130 atoms): 1,934 to 3,005 s each on 4 vCPUs (AMD EPYC).", "r²SCAN relaxation of the glass in our DFT code, 6 runs (130 atoms): 76 to 394 s each on 16 vCPUs (AMD EPYC, Intel Xeon).", "levels of the glass in our DFT code, once with HSE06 and twice with dielectric-dependent PBE0, 6 runs (130 atoms): 138 to 437 s each on 16 vCPUs (AMD EPYC, Intel Xeon).", "melt and quench of the insulator on the channel with PET-MAD, 10 runs (242 atoms): 604 to 11,287 s each on 16 vCPUs (AMD EPYC, Intel Xeon).", "r²SCAN relaxation of the stack in our DFT code, 10 runs (242 atoms): 94 to 238 s each on 16 vCPUs (AMD EPYC, Intel Xeon)."]}